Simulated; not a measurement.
{"formula": "Ba2Cu5Si4", "space_group": "C2/m", "property": "plasma frequency and Fermi velocity", "method": {"name": "r²SCAN", "program": "The DFT code and BoltzTraP2 26.3.1", "known_error": "In our tests on 28 metals, its plasma frequencies missed the measured ones by 13% in the median and were mostly too high, most of all in the magnets Fe and FeSn, at 1.7 and 2.6 times the measured."}, "notes": ["BoltzTraP2 interpolated the bands from 753 irreducible k-points. The sums over the Fermi surface are at 300 K, without spin–orbit coupling. The plasma frequency is Drude's, unscreened. All electrons are taken to have one mean free path λ, which isn't calculated. Correlations that make electrons heavier are left out."], "structure": {"cell": {"a": 9.826, "b": 6.744, "c": 7.791, "beta": 123.18}, "sites": [["Ba", "4i", 0.4344, 0, 0.169], ["Cu", "2a", 0, 0, 0], ["Cu", "8j", 0.1567, 0.1927, 0.5631], ["Si", "4i", 0.0643, 0, 0.7344], ["Si", "4i", 0.2105, 0, 0.3443]], "relaxed_in": "r²SCAN", "starting_structure": "a calculated one from the Alexandria database"}, "values": {"plasma_frequency_eV": 3.17, "rms_fermi_velocity_1e5_m_per_s": 4.95, "resistivity_times_mean_free_path_1e-16_ohm_m2": 25.4, "lowest_plasma_frequency_eV": 2.67, "highest_plasma_frequency_eV": 3.69, "resistivity_times_mean_free_path_along_best_axis_1e-16_ohm_m2": 19.6, "resistivity_times_mean_free_path_along_worst_axis_1e-16_ohm_m2": 36.5}, "ground_state": {"method": "r²SCAN", "program": "dft", "energy_above_hull_meV_per_atom": 56, "magnetic_order": "none"}, "notes_on_the_results": {"notes": ["The plasma frequency is 3.69 eV at 4° from [10−1], 3.08 along b and 2.67 at 20° from [101], with a root mean square of 3.17. On their own k-mesh, these sums have 0.31 states per eV and atom at the Fermi level.", "The resistivity times λ is 19.6 × 10⁻¹⁶ Ω m² at 19° from a, 25.2 along b and 36.5 at 19° from the normal to the ab plane, with a harmonic mean of 25.4."]}, "run_times": {"this_property": ["r²SCAN single point with band energies, 5 runs (11 atoms, 216 k-points): from 13 s (bands at 114 k-points) to 31 s (bands at 753 k-points) on 16 vCPUs (AMD EPYC), summing to 1.9 min.", "BoltzTraP2, band interpolation and Boltzmann transport, 3 runs (11 atoms, 3 bands): from 3 s (753 irreducible k-points) to 7 s (114 irreducible k-points) on 4 vCPUs (AMD EPYC), summing to 14 s.", "Together these used 32 vCPU-minutes."]}}